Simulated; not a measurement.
{"formula": "Ca5Au2Sb5", "space_group": "C2/m", "property": "Mössbauer parameters", "of": {"nucleus": "121Sb"}, "method": {"name": "r²SCAN+rVV10", "program": "dft", "known_error": "In our tests its isomer shifts missed 16 measured ones by 0.5 mm/s on average, and its quadrupole couplings missed 83 measured ones of various elements, three of them Sb's, by 10% in the median."}, "notes": ["The parameters are for atoms at rest. Velocities are for the γ ray of 37.13 keV. The coupling is eQVzz, for the ground level's tabulated quadrupole moment Q of −543 mb (Stone, IAEA, INDC(NDS)-0833, 2021). A site's number counts its element's sites in the structure's order.", "The isomer shift is against InSb, from the density at the nucleus by a straight line that is fitted to the measured shifts of 16 sites. In our tests that line put InSb itself at +0.47 mm/s, and not at zero. How well it ranks similar crystals hasn't been tested.", "Spin–orbit coupling is left out, which can move the gradients at and beside Au and Sb. In our tests it moved some heavy elements' by next to nothing, and Bi's in Bi₂Se₃ by over half."], "values": {"sites": {"Sb1": {"isomer_shift_mm_per_s": -2.09, "quadrupole_coupling_mm_per_s": -19.45, "Vzz_1e21_V_per_m2": 44.4, "asymmetry": 0.5, "Vzz_axis": "towards a neighbouring Sb"}, "Sb2": {"isomer_shift_mm_per_s": 1.08, "quadrupole_coupling_mm_per_s": 10.11, "Vzz_1e21_V_per_m2": -23.1, "asymmetry": 0.2, "Vzz_axis": "at 86° to its shortest bond (to Au)"}, "Sb3": {"isomer_shift_mm_per_s": 0.9, "quadrupole_coupling_mm_per_s": 7.03, "Vzz_1e21_V_per_m2": -16.0, "asymmetry": 0.5, "Vzz_axis": "along b"}}, "mean_isomer_shift_mm_per_s": 0.37}, "structure": {"cell": {"a": 16.183, "b": 4.492, "c": 11.906, "beta": 130.56}, "sites": [["Ca", "2a", 0, 0, 0], ["Ca", "4i", 0.1039, 0, 0.4081], ["Ca", "4i", 0.191, 0, 0.817], ["Au", "4i", 0.3629, 0, 0.7543], ["Sb", "2d", 0, 0.5, 0.5], ["Sb", "4i", 0.2569, 0, 0.3245], ["Sb", "4i", 0.4281, 0, 0.1339]], "relaxed_in": "r²SCAN+rVV10", "starting_structure": "a calculated one from the Alexandria database"}, "ground_state": {"method": "r²SCAN+rVV10", "program": "dft", "energy_above_hull_meV_per_atom": 53, "magnetic_order": "none"}, "notes_on_the_results": {"notes": ["By Löwdin's projections, Sb1's valence shell holds 1.75 s and 3.58 p electrons, of which the p orbital along the axis of Vzz holds 0.85 electrons, and the two across it 1.37 each on average; Sb2's valence shell holds 1.60 s and 4.01 p electrons, of which the p orbital along the axis of Vzz holds 1.51 electrons, and the two across it 1.25 each on average; Sb3's valence shell holds 1.62 s and 4.09 p electrons, of which the p orbital along the axis of Vzz holds 1.46 electrons, and the two across it 1.31 each on average. These counts move charge from anions to cations, so they compare only between sites with like neighbours, and to about 0.03 electron. In our tests such counts followed large changes of a gradient, but not always those of about 10%. In a few test crystals an s electron was worth about −19 mm/s of shift, and a p electron +1."]}, "run_times": {"this_property": ["r²SCAN+rVV10 single point with electric field gradients, 2 runs (12 atoms): 20 s (288 k-points) and 31 s (648 k-points) on 16 vCPUs (AMD EPYC).", "r²SCAN+rVV10 single point (12 atoms, 288 k-points): 24 s on 16 vCPUs (AMD EPYC).", "Together these used 20 vCPU-minutes."]}}